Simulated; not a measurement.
{"formula": "NaAsSe2", "space_group": "Pbca", "property": "relaxed structure and ground state", "method": {"name": "r²SCAN+D4", "program": "dft", "in_general": "The crystal is relaxed with density functional theory in a plane-wave PAW code, using r²SCAN+D4, with spin. That is r²SCAN, a meta-GGA functional, with the D4 correction for dispersion forces. DFT starts from a learned potential's guess (PET-MAD or PET-OMat) where that lies near the starting structure, and from the starting structure too where the guess goes far. A few collinear magnetic orders are tried wherever a moment survives, and the relaxation keeps the starting symmetry unless such an order lowers it. All this is at 0 K, for perfectly ordered crystals, without zero-point energy, spin–orbit coupling or a Hubbard U. D4 adds an attraction between pairs of atoms, whose strength goes by their elements, their numbers of neighbours and their estimated charges, and a term for triples. For many elements the pairs' strength can change abruptly with the number of neighbours, which put steps of up to 40 meV per atom in the energies of their measured crystals as we scaled the cells. Such steps turned up with Be, Na, Mg, K, Ca, Cr, Mn, Fe, Co, Ni, Rb, Sr, Tc, Ru, Pd, In, Sn, Cs, Ba, Eu, Re, Os, Tl and Pb, though seldom with some of them. Smaller ones, of up to about 7 meV per atom, also turned up with some of the other elements, most often Mo and W."}, "notes": ["The dispersion term of r²SCAN+D4 can change abruptly with an atom's number of neighbours. As we scaled measured crystals' cells, this put steps of up to 18 meV per atom in the energies of some with Na. We didn't check this crystal or its elements' references for such a step. One could make its cell and energy wrong."], "values": {"volume_Å3_per_atom": 26.1, "density_g_per_cm3": 4.07, "formation_energy_eV_per_atom": -0.639, "band_gap_eV": 1.3, "least_direct_gap_eV": 1.3, "magnetic_order": "none"}, "structure": {"cell": {"a": 5.825, "b": 24.172, "c": 11.862}, "sites": [["Na", "8c", 0.2191, 0.2511, 0.1243], ["Na", "8c", 0.2382, 0.4983, 0.625], ["As", "8c", 0.2086, 0.6084, 0.8548], ["As", "8c", 0.2443, 0.1423, 0.3548], ["Se", "8c", 0.1647, 0.1255, 0.1531], ["Se", "8c", 0.2192, 0.2378, 0.3739], ["Se", "8c", 0.2124, 0.1246, 0.653], ["Se", "8c", 0.2382, 0.5131, 0.8747]], "relaxed_in": "r²SCAN+D4", "starting_structure": "a measured one from the Crystallography Open Database", "before_relaxation": {"space_group": "Pbca", "cell": {"a": 5.83, "b": 24.27, "c": 11.82}, "sites": [["Na", "8c", 0.199, 0.2481, 0.1247], ["Na", "8c", 0.2401, 0.5007, 0.6266], ["As", "8c", 0.2122, 0.6122, 0.8565], ["As", "8c", 0.2252, 0.1385, 0.3559], ["Se", "8c", 0.1426, 0.1219, 0.1553], ["Se", "8c", 0.2031, 0.2331, 0.3734], ["Se", "8c", 0.2068, 0.1284, 0.6553], ["Se", "8c", 0.2405, 0.5182, 0.8761]]}}, "measured": ["Measured at an unlisted temperature: a = 5.830 Å, b = 24.270 Å and c = 11.820 Å (Eisenmann and Schäfer, Zeitschrift für anorganische und allgemeine Chemie 456, 87, 1979; COD 1527333). The relaxed volume is 0.1% smaller. In the measured cell, the relaxed fractional coordinates put every atom within 0.16 Å of its measured place."], "notes_on_the_results": {"notes": ["Relaxed NaAsSe₂: space group Pbca, 64 atoms in the primitive cell, 26.10 Å³ per atom, 4.07 g/cm³", "Neighbours: Na1 and Na2 have 6 Se at 2.93 to 3.08 Å [NaSe₆ octahedron, angles 77 to 105°]. As1 and As2 have 3 Se at 2.32 to 2.49 Å [AsSe₃ trigonal pyramid]. Se1 and Se3 have 2 As at 2.47 to 2.49 Å (101° apart) and 2 Na at 3.02 to 3.08 Å. Se2 and Se4 have 1 As at 2.32 Å and 4 Na at 2.93 to 2.99 Å.", "Formation energy: −0.639 eV per atom, from bcc Na (space group Im-3m), grey As (space group R-3m) and trigonal Se (space group P3_121).", "Magnetism: no moments survive from a start with parallel spins.", "Band gap (r²SCAN+D4): 1.30 eV, direct, at Γ."]}, "run_times": {"this_calculation": ["The learned potential PET-MAD, first guess at the structure, which DFT may not use (64 atoms): 12 s on 4 vCPUs (Intel Xeon).", "r²SCAN+D4 single point, 2 runs (64 atoms): 44 s (8 k-points, spin-polarised) and 88 s (30 k-points) on 16 vCPUs.", "r²SCAN+D4 relaxation (64 atoms, 8 k-points, 7 steps): 56 s on 16 vCPUs (AMD EPYC).", "r²SCAN+D4 single point with band energies, 2 runs (64 atoms, 8 k-points): 49 s (bands at 17 k-points) and 2.0 min (bands at 44 k-points) on 16 vCPUs (AMD EPYC).", "Together these used 95 vCPU-minutes."]}}